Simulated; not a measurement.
{"formula": "Ba3Au2Ga4", "space_group": "C2/m", "property": "Bader charges", "method": {"name": "r²SCAN, with Bader's analysis of the density", "program": "our DFT code", "known_error": "In our tests on over 100 crystals, our DFT code's and VASP's mean charges of an element differed by 0.01 e in the median, and by about 0.3 e at most, in perchlorates, where our DFT code's match a calculation with all the electrons."}, "notes": ["Sites are numbered by element in the order of the structure's list, and are given only where an element's atoms differ by 0.05 e or more.", "A Bader charge is not an oxidation state: in a salt it's usually smaller, and in an alloy it also counts how the atoms share the space.", "Our own script averages the atoms' charges, and gives any maximum of the density on a bond between two like atoms of a non-metal or metalloid to those atoms.", "Electrons between the atoms, as in an electride, count as an atom's unless the density has a maximum there.", "The values leave out spin–orbit coupling."], "structure": {"cell": {"a": 12.605, "b": 4.405, "c": 9.34, "beta": 95.91}, "sites": [["Ba", "2a", 0, 0, 0], ["Ba", "4i", 0.3254, 0, 0.3313], ["Au", "4i", 0.3914, 0, 0.7266], ["Ga", "4i", 0.0501, 0, 0.3917], ["Ga", "4i", 0.2773, 0, 0.9493]], "relaxed_in": "r²SCAN", "starting_structure": "a calculated one from the Alexandria database"}, "values": {"mean_charges_e": {"Ba": 1.26, "Au": -1.12, "Ga": -0.39}, "charges_of_unlike_sites_e": {"Ga1": -0.3, "Ga2": -0.48}, "mean_basin_volumes_Å3": {"Ba": 29.1, "Au": 32.9, "Ga": 26.2}}, "ground_state": {"method": "r²SCAN", "program": "our DFT code", "energy_above_hull_meV_per_atom": 52, "magnetic_order": "none"}, "run_times": {"this_property": ["Our DFT code, r²SCAN single point with Bader charges (9 atoms, 384 k-points): 29 s on 16 vCPUs (Intel Xeon)."]}}